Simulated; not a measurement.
{"formula": "La6Fe13Sn", "space_group": "I4/mcm", "property": "Mössbauer parameters", "of": {"nucleus": "119Sn"}, "method": {"name": "r²SCAN", "program": "dft", "known_error": "In our tests its isomer shifts missed 27 measured ones by 0.12 mm/s on average, and its splittings were typically a quarter off, and too large for tin(II)."}, "notes": ["The parameters are for atoms at rest. Velocities are for the γ ray of 23.87 keV. The splitting has the sign of eQVzz, for the excited level's tabulated quadrupole moment Q of −132 mb (Stone, IAEA, INDC(NDS)-0833, 2021).", "The hyperfine field rests on the calculated magnetic order, leaves out its orbital and dipolar parts, and isn't given as a value. At Sb in Pd₂MnSb it was 15% too large (Phys. Rev. C 13, OSTI 7362589).", "The isomer shift is against CaSnO₃ or SnO₂, from the density at the nucleus by a straight line that is fitted to the measured shifts of 27 sites. How well it ranks similar crystals hasn't been tested.", "Spin–orbit coupling is left out, which can move the gradients at and beside Sn. In our tests it moved some heavy elements' by next to nothing, and Bi's in Bi₂Se₃ by over half.", "The gradients are those of the magnetic state, whose order, uneven filling of the orbitals or slight distortion can give a site a gradient or an asymmetry that the structure's symmetry forbids.", "The remaining notes are on the crystal's structure and ground state.", "r²SCAN puts the magnetic metals Cr, Fe and Co too low in energy beside many of their compounds, so one that has been made can seem unstable, most of all where that element is among its competing phases.", "r²SCAN can give a metal moments that are too large, or that the real one lacks, and can choose the wrong order."], "caution": "The crystal's structure or ground state is in some doubt; see the notes after the results.", "values": {"sites": {"Sn": {"isomer_shift_mm_per_s": 1.82, "quadrupole_splitting_mm_per_s": 0.26, "Vzz_1e21_V_per_m2": -3.16, "asymmetry": 0, "Vzz_axis": "along c (towards a neighbouring La)", "contact_hyperfine_field_T": null}}}, "structure": {"cell": {"a": 8.138, "c": 24.48}, "sites": [["La", "8f", 0, 0, 0.106], ["La", "16l", 0.1618, 0.6618, 0.1847], ["Fe", "4d", 0, 0.5, 0], ["Fe", "16k", 0.0665, 0.2088, 0], ["Fe", "16l", 0.1105, 0.6105, 0.4113], ["Fe", "16l", 0.1792, 0.6792, 0.0555], ["Sn", "4a", 0, 0, 0.25]], "relaxed_in": "r²SCAN", "starting_structure": "a calculated one from the Materials Project"}, "ground_state": {"method": "r²SCAN", "program": "dft", "energy_above_hull_meV_per_atom": 29, "magnetic_order": "antiferromagnetic", "kind_of_order_is_decided_in_this_method": false}, "notes_on_the_results": {"notes": ["At Sn the calculation gives a contact hyperfine field of zero.", "By Löwdin's projections, Sn's valence shell holds 1.39 s and 3.22 p electrons, of which the p orbital along the axis of Vzz holds 1.10 electrons, and the two across it 1.06 each on average. These counts move charge from anions to cations, so they compare only between sites with like neighbours, and to about 0.03 electron. In our tests an imbalance of under 0.2 electron followed the gradient poorly. In a few test crystals an s electron was worth about +3.6 mm/s of shift, and a p electron −0.4.", "The remaining notes are on the crystal's structure and ground state.", "The magnetic order is undecided, since the lowest states are too close to rank with confidence."]}, "run_times": {"this_property": ["r²SCAN single point with electric field gradients (80 atoms, 100 k-points, spin-polarised): 7.1 min on 32 vCPUs (AMD EPYC).", "r²SCAN single point with electric field gradients (80 atoms, 32 k-points, spin-polarised): 8.2 min on 16 vCPUs (AMD EPYC).", "r²SCAN single point (80 atoms, 64 k-points, spin-polarised): 49 min on 16 vCPUs (AMD EPYC).", "Together these used 19 vCPU-hours."]}}